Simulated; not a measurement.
{"formula": "YP3O9", "space_group": "C222_1", "property": "orbital make-up of the electronic states", "method": {"name": "r²SCAN, with Löwdin's projections of the states", "program": "our DFT code", "known_error": "In our tests on 61 crystals, our DFT code and VASP agreed within 0.05 eV on a centre and 1 point on a share nine times in ten, but another choice of orbitals often changes a share by 10 to 60% of itself, and typically moves a centre by 0.1 eV, or by 0.3 for an early metal's d and 0.7 for a metal's p."}, "notes": ["Our DFT code projects the states on free atoms' orbitals, made orthogonal by Löwdin's method, and our own script averages over energy, so counts and shares are approximate.", "A shell's centre is the mean energy of the middle 80% of its filled states, over all its element's atoms, and its marks are the means around their 10% and 90% points. Its count includes its share of the bonds, so a formally empty shell has one too.", "Energies are from the valence-band top, and states are counted down to −12 eV. A shell may have gaps between its marks, so its centre is a mean and needn't be a level. Weight in a distant band can pull a mark far out, and the centre too.", "The shares of the highest filled and the lowest empty state are means over any states that are degenerate with them. Those within 0.3 eV can differ, since a flatter band nearby can outweigh that state.", "The rest of the states lies in shells that aren't named, such as most elements' outer s, or in no orbital, as between the atoms. At the lowest empty state it is so large that the named shells are a poor description. Most metals' empty p shells aren't projected on, so their neighbours' counts and shares take in part of that weight.", "The d shell of Y is wide enough to take in part of the neighbours' states, so its weight in the filled states can be too high.", "The remaining notes are on the crystal's structure and ground state.", "The gap in r²SCAN is typically 20 to 30% too narrow, by our tests."], "caution": "Some of these results are doubtful; see the notes after them.", "structure": {"cell": {"a": 8.402, "b": 10.953, "c": 7.153}, "sites": [["Y", "4a", 0.1237, 0, 0], ["P", "4a", 0.7495, 0, 0], ["P", "8c", 0.0136, 0.3229, 0.457], ["O", "4b", 0, 0.3748, 0.25], ["O", "8c", 0.0163, 0.19, 0.0358], ["O", "8c", 0.1368, 0.3896, 0.9502], ["O", "8c", 0.1516, 0.0213, 0.6723], ["O", "8c", 0.1623, 0.3726, 0.5385]], "relaxed_in": "r²SCAN", "starting_structure": "a calculated one from the Alexandria database"}, "values": {"filled_shells": {"Y 4d": {"electrons_per_atom": 1.1, "centre_eV": -3.74, "lower_mark_eV": -6.2, "upper_mark_eV": -1.4}, "P 3p": {"electrons_per_atom": 1.1, "centre_eV": -5.93, "lower_mark_eV": -10.3, "upper_mark_eV": -2.0}, "O 2p": {"electrons_per_atom": 5.0, "centre_eV": -3.05, "lower_mark_eV": -7.3, "upper_mark_eV": -0.7}}, "shares_within_0.3_eV_of_the_valence_band_top_percent": {"O 2p": 97, "P 3p": 1, "the rest": 2}, "shares_within_0.3_eV_of_the_conduction_band_bottom_percent": {"Y 4d": 61, "P 3p": 9, "O 2p": 4, "the rest": 26}, "shares_of_the_highest_filled_state_percent": {"O 2p": 97, "P 3p": 1, "the rest": 2}, "shares_of_the_lowest_empty_state_percent": {"O 2p": 3, "P 3p": 1, "Y 4d": 1, "the rest": 95}}, "ground_state": {"method": "r²SCAN", "program": "our DFT code", "energy_above_hull_meV_per_atom": 11, "magnetic_order": "none"}, "notes_on_the_results": {"notes": ["What a shell has below the lowest energy that is counted, as in the 2s bands of N, O and F, is left out, so its count can be short. That limit may run through a band here, so the marks and centres of P 3p may depend on it.", "The remaining notes are on the crystal's structure and ground state.", "The crystal lies 11 meV per atom above another structure of this formula, a measured one (COD 1533452) in space group P2_1/m."]}, "run_times": {"this_property": ["Our DFT code, r²SCAN single point with density of states (26 atoms, 4×4×4 k-mesh, 648-point k-mesh for the density of states): 69 s on 16 vCPUs (AMD EPYC)."]}}